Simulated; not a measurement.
{"formula": "KLiGa2Br8", "space_group": "R-3", "property": "relaxed structure and formation energy", "method": {"name": "r²SCAN+rVV10", "program": "dft"}, "notes": ["A learned potential took the relaxation's first steps, and DFT finished it. No distortion of lower symmetry was looked for, except any that an order of spins or orbitals brings, so the crystal may be unstable against one.", "The hull is built from a list of measured and predicted phases of these elements, in the same method. Most of those were relaxed by a learned potential and then loosely by DFT, which in a few left the potential's cell as it was.", "A label such as Br1 counts that element's sites, in the structure's order.", "The formation energy is relative to bcc K, bcc Li, α-Ga and solid Br₂.", "Our list of phases has no other structure of this formula, so none was compared.", "The gap of a halide in r²SCAN+rVV10 is typically 25 to 35% too narrow, by our tests."], "values": {"formation_energy_eV_per_atom": -1.275, "energy_above_hull_meV_per_atom": 12, "cohesive_energy_eV_per_atom": 2.98, "band_gap_eV": 4.05, "gap_is_direct": true, "least_direct_gap_eV": 4.05, "density_g_per_cm3": 3.87, "volume_Å3_per_atom": 29.45, "magnetic_order": "none", "dimensions_of_bonding": 3, "is_polar": false, "nearest_neighbours_Å": {"Ga–Br": 2.33, "Li–Br": 2.75, "K–Br": 3.74}, "neighbours": {"K": "12 Br (6 at 3.74 and 6 at 3.81 Å) [KBr₁₂ cuboctahedron]", "Li": "6 Br at 2.75 Å [LiBr₆ octahedron]", "Ga": "4 Br (1 at 2.33 and 3 at 2.34 Å) [GaBr₄ tetrahedron]", "Br1": "1 Ga at 2.33 Å and 3 K at 3.81 Å", "Br2": "1 Ga at 2.34 Å, 1 Li at 2.75 Å and 1 K at 3.74 Å"}, "lowest_mixture_of_other_formulas": [{"formula": "KGaBr4", "space_group": "R3c", "share_of_atoms": 0.5, "formation_energy_eV_per_atom": -1.351, "structure_is_from": "the Materials Project"}, {"formula": "LiGaBr4", "space_group": "P2_1/c", "share_of_atoms": 0.5, "formation_energy_eV_per_atom": -1.222, "structure_is_from": "the Materials Project"}], "energy_above_that_mixture_meV_per_atom": 12}, "structure": {"cell": {"a": 6.595, "c": 28.147}, "sites": [["K", "3a", 0, 0, 0], ["Li", "3b", 0, 0, 0.5], ["Ga", "6c", 0, 0, 0.2488], ["Br", "6c", 0, 0, 0.3316], ["Br", "18f", -0.0006, 0.323, 0.8907]], "relaxed_in": "r²SCAN+rVV10", "before_relaxation": {"source": "a calculated one from the Alexandria database", "space_group": "R-3", "cell": {"a": 6.79, "c": 29.613}, "sites": [["K", "3a", 0, 0, 0], ["Li", "3b", 0, 0, 0.5], ["Ga", "6c", 0, 0, 0.2473], ["Br", "6c", 0, 0, 0.3271], ["Br", "18f", 0.0011, 0.332, 0.8903]]}}, "notes_on_the_results": {"notes": ["Through its 6 Br, Li shares corners with 6 Ga. Through its 4 Br, Ga shares corners with 3 Li. That count leaves out K.", "No moments survive from a start with parallel spins.", "The band gap is direct, at Γ."], "on_the_method": {"known_error": "On compounds with a large volume per atom in our tests, it missed measured formation enthalpies by 0.06 eV per atom and volumes by 1.7% on average. Its competing phases and elements may have used any of our builds. Put on one zero, their energies agreed within 0.13 meV per atom in nine of ten, but about one magnetic run in fifty ended in another state."}}, "run_times": {"relaxation_and_ground_state": ["The learned potential PET-MAD, first guess at the structure, which DFT may not use (12 atoms): 18 s on 4 vCPUs (Intel Xeon).", "r²SCAN+rVV10 single point (12 atoms, 32 k-points, spin-polarised): 22 s on 4 vCPUs (Intel Xeon).", "r²SCAN+rVV10 relaxation, 2 runs (12 atoms): 8 s (108 k-points, 2 steps) and 12 s (32 k-points, 7 steps) on 16 vCPUs (Intel Xeon).", "r²SCAN+rVV10 single point with band energies, 2 runs (12 atoms, 32 k-points): 7 s (bands at 40 k-points) and 8 s (bands at 50 k-points) on 16 vCPUs (Intel Xeon).", "Together these used 12 vCPU-minutes."]}}